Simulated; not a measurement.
{"formula": "Zn3PI3", "space_group": "Pm", "property": "Bader charges", "method": {"name": "r²SCAN+rVV10, with Bader's analysis of the density", "program": "our DFT code", "known_error": "In our tests on over 100 crystals, our DFT code's and VASP's mean charges of an element differed by 0.01 e in the median, and by about 0.3 e at most, in perchlorates, where our DFT code's match a calculation with all the electrons."}, "notes": ["A Bader charge is not an oxidation state: in a salt it's usually smaller, and in an alloy it also counts how the atoms share the space.", "Our own script averages the atoms' charges, and gives any maximum of the density on a bond between two like atoms of a non-metal or metalloid to those atoms.", "The values leave out spin–orbit coupling.", "The remaining notes are on the crystal's structure and ground state.", "The gap in r²SCAN+rVV10 is typically 20 to 30% too narrow, by our tests.", "With spin–orbit coupling a gap in r²SCAN+rVV10 is usually too narrow, so it needn't be nearer the real one than the gap without."], "values": {"mean_charges_e": {"Zn": 0.72, "P": -0.86, "I": -0.44}, "mean_basin_volumes_Å3": {"Zn": 15.9, "P": 27.9, "I": 43.0}}, "structure": {"cell": {"a": 6.858, "b": 4.112, "c": 7.256, "beta": 90.15}, "sites": [["Zn", "1a", 0, 0, 0], ["Zn", "1a", 0.4563, 0, 0.7357], ["Zn", "1b", 0.0295, 0.5, 0.5956], ["P", "1a", 0.1235, 0, 0.7078], ["I", "1a", 0.6235, 0, 0.0592], ["I", "1b", 0.1303, 0.5, 0.2142], ["I", "1b", 0.6257, 0.5, 0.547]], "relaxed_in": "r²SCAN+rVV10", "starting_structure": "a calculated one, made by putting other elements into a structure from the Materials Project or the Crystallography Open Database and relaxing it with the learned potential PET-OMat"}, "ground_state": {"method": "r²SCAN+rVV10", "program": "our DFT code", "energy_above_hull_meV_per_atom": 0, "magnetic_order": "none"}, "run_times": {"this_property": ["Our DFT code, r²SCAN+rVV10 single point with Bader charges (7 atoms, 180 k-points): 48 s on 4 vCPUs (Intel Xeon)."]}}